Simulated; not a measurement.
{"formula": "La7Co2Bi3", "space_group": "Cmmm", "property": "plasma frequency and Fermi velocity", "method": {"name": "r²SCAN+rVV10", "program": "The DFT code and BoltzTraP2 26.3.1", "known_error": "In our tests on 28 metals, its plasma frequencies missed the measured ones by 13% in the median and were mostly too high, most of all in the magnets Fe and FeSn, at 1.7 and 2.6 times the measured."}, "notes": ["BoltzTraP2 interpolated the bands from 741 irreducible k-points. The sums over the Fermi surface are at 300 K, without spin–orbit coupling. The plasma frequency is Drude's, unscreened. All electrons are taken to have one mean free path λ, which isn't calculated. Correlations that make electrons heavier are left out.", "These are the figures of the magnetic order that is given, and can change much with that order.", "The remaining notes are on the crystal's structure and ground state.", "r²SCAN puts the magnetic metals Cr, Fe and Co too low in energy beside many of their compounds, so one that has been made can seem unstable, most of all where that element is among its competing phases."], "caution": "The crystal's structure or ground state is in some doubt; see the notes after the results.", "structure": {"cell": {"a": 5.234, "b": 27.595, "c": 4.977}, "sites": [["La", "2a", 0, 0, 0], ["La", "4i", 0, 0.2057, 0], ["La", "4i", 0, 0.3994, 0], ["La", "4j", 0, 0.0995, 0.5], ["Co", "4i", 0, 0.1005, 0], ["Bi", "2c", 0.5, 0, 0.5], ["Bi", "4j", 0, 0.3105, 0.5]], "relaxed_in": "r²SCAN+rVV10", "starting_structure": "a calculated one from the Alexandria database"}, "values": {"plasma_frequency_eV": 2.45, "rms_fermi_velocity_1e5_m_per_s": 3.27, "resistivity_times_mean_free_path_1e-16_ohm_m2": 29.7, "lowest_plasma_frequency_eV": 1.77, "highest_plasma_frequency_eV": 3.05, "resistivity_times_mean_free_path_along_best_axis_1e-16_ohm_m2": 20.9, "resistivity_times_mean_free_path_along_worst_axis_1e-16_ohm_m2": 48.9, "spin_polarisation_of_current_percent": -18}, "ground_state": {"method": "r²SCAN+rVV10", "program": "dft", "energy_above_hull_meV_per_atom": 77, "magnetic_order": "ferromagnetic", "kind_of_order_is_decided_in_this_method": false}, "notes_on_the_results": {"notes": ["The plasma frequency is 3.05 eV along a, 2.36 along c and 1.77 along b, with a root mean square of 2.45.", "The resistivity times λ is 20.9 × 10⁻¹⁶ Ω m² along a, 30.6 along c and 48.9 along b, with a harmonic mean of 29.7.", "The mean plasma frequency is 1.57 eV for the majority spin and 1.88 eV for the minority spin, which add in squares. In these sums the two spins have 0.32 and 0.33 states per eV and atom, with root-mean-square velocities of 2.99 and 3.52 × 10⁵ m/s. With one relaxation time, the current's spin polarisation is 18%, in favour of the minority spin.", "The remaining notes are on the crystal's structure and ground state.", "The magnetic order is undecided, since a rougher run with opposed spins, which are slight within the atomic spheres, ended near or below parallel spins and wasn't followed up. DFT often gives a metal weak moments that the real one lacks, so this one's may not be real."]}, "run_times": {"this_property": ["r²SCAN+rVV10 single point with band energies, 8 runs (12 atoms, 240 k-points, spin-polarised): from 42 s (bands at 51 k-points) to 2.6 min (bands at 320 k-points) on 16 vCPUs, summing to 12 min.", "BoltzTraP2, band interpolation and Boltzmann transport, 4 runs (12 atoms): from 4 s (13 bands, 51 irreducible k-points) to 8 s (13 bands, 741 irreducible k-points) on 4 vCPUs, summing to 20 s.", "Together these used 3.3 vCPU-hours."]}}